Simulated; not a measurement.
{"material": "YSb on 3C-SiC(110)", "family": "contacts to silicon carbide", "design": {"semiconductor": "3C-SiC", "face": "(110)", "contact": "YSb"}, "name": "YSb on 3C-SiC(110)", "semiconductor": "3C-SiC", "semiconductor_face": "(110)", "contact": "YSb", "contact_structure": "rock salt", "contact_space_group": "Fm-3m", "spin": "none, so any magnetic order is left out", "terminating_element": null, "segregated_element": null, "method": "Periodic cells of alternating semiconductor and contact, each with two interfaces and its own orientation of the contact, which takes the strain. The learned potential PET-MAD chose each cell's endings and arrangement. Our DFT code then relaxed all but the semiconductor's middle in r²SCAN (PAW, 480 eV). A barrier joins r²SCAN's Fermi level to the bulk's HSE06 band edges through the electrostatic potential in that middle, with spin–orbit coupling in the valence edge. It and the interface energy are means of the cell's two interfaces. The interface energy is against the bulk semiconductor and the strained contact, whose strain energy is the learned potential's, at the chemical potentials given, which are in the middle of any range that is left free, and against the pure element for any added atoms. That with no reservoir has each cell at the potentials that favour it least, of those that the two crystals allow. A relaxation has settled once its forces are under 0.12 eV/Å and the next step promises under 0.03 eV, or once they are under 0.35 eV/Å and two steps have gained under 0.03 eV.", "check_against_measurements": {"summary": "This method failed its comparison with measurements on such contacts. Against 8 published barriers of cleanly laid or reacted contacts on bare 6H-SiC, it was 0.39 eV off (root mean square), and 0.18 eV too high on average. Seven more, on oxygen-covered 3C-SiC, were 0.71 eV too low. Over all 15, the difference between two contacts was 0.51 eV off, which is worse than the 0.41 eV of predicting none, and had the right sign in only 12 of 23 pairs that differ by 0.2 eV or more. Most compounds, and interface energies, are unchecked. The calculated gaps are 0.11 to 0.14 eV under the measured ones in Hara's thesis (Kyoto University). So these values are this method's, and aren't known to be a real contact's.", "properties": {}}, "notes": ["with one cell, the barrier is that of the arrangement found, and another search could give a different one", "every interface is clean and at 0 K; the search lets the outer 3 to 4 Å of each crystal mix, which for a reactive metal can take up most or all of the contact, as that may be only 11 Å thick", "the search is short and can miss the lowest arrangement, and the barriers have no image lowering or band bending", "the k-mesh is shifted to leave out the zone's centre, so states at a band's very edge aren't sampled; a negative barrier means that the Fermi level lies in the band, and its size is rough", "VASP supplied the band edges' small steps from the k-mesh to the true extrema, and the spin–orbit shift"], "electron_barrier_eV": 0.61, "hole_barrier_eV": 1.61, "hse06_band_gap_eV": 2.22, "interface_energy_J_per_m2": 2.51, "interface_energy_with_no_reservoir_J_per_m2": 2.51, "values_are": "means over the cells", "cells_without_a_result": 0, "barrier_standard_error_eV": 0.27, "barrier_standard_error_is": "from the 0.27 eV by which such a contact's cells usually scatter", "chemical_potentials_against_the_elements_eV": {"Si": -0.36, "C": -0.36, "Y": -1.42, "Sb": -1.42}, "cells": [{"contact_face": "(110)", "contact_strains_percent": [-0.8, -0.8], "area_angstrom2": 53.6, "formula": "C48Sb12Si48Y12", "electron_barrier_eV": 0.61, "hole_barrier_eV": 1.61, "interface_energy_J_per_m2": 2.51, "k_mesh": [4, 4, 1], "largest_force_eV_per_angstrom": 0.053, "relaxation_settled": true, "thickest_mixed_layer_angstrom": 0.0, "contact_atoms": 24, "contact_atoms_over_3.6_angstrom_from_the_semiconductors": 16, "structure_from_the_learned_potential": {"lattice_angstrom": [[6.157, 4.354, 0.0], [-6.157, 4.354, 0.0], [-1.618, 0.03, 31.947]], "species": ["Y", "Y", "Sb", "Sb", "Y", "Y", "Sb", "Sb", "C", "C", "Si", "Si", "Si", "Si", "C", "C", "Si", "Si", "C", "C", "C", "C", "Si", "Si", "Si", "C", "Si", "C", "Si", "C", "Si", "C", "Si", "C", "Si", "C", "Si", "C", "Si", "C", "Si", "C", "Si", "C", "Si", "C", "Si", "C", "Si", "C", "Si", "C", "Si", "C", "Si", "C", "Si", "C", "Si", "C", "Si", "C", "Si", "C", "Si", "C", "Si", "C", "Si", "C", "Si", "C", "Si", "C", "Si", "C", "Si", "C", "Si", "C", "Si", "C", "Si", "C", "Si", "C", "Si", "C", "Si", "Si", "C", "C", "C", "C", "Si", "Si", "C", "C", "Si", "Si", "Si", "Si", "C", "C", "Sb", "Sb", "Y", "Y", "Sb", "Sb", "Y", "Y", "Y", "Y", "Sb", "Sb", "Y", "Y", "Sb", "Sb"], "cartesian_positions_angstrom": [[-2.697, 2.776, -12.771], [3.46, 2.776, -12.771], [0.376, 2.719, -12.666], [0.376, 7.072, -12.666], [0.113, 0.496, -10.521], [0.113, 4.85, -10.521], [3.221, 4.686, -10.18], [-2.936, 4.687, -10.18], [-0.006, 7.586, -8.578], [-0.007, 3.232, -8.578], [1.547, 2.222, -8.438], [1.547, 6.576, -8.439], [-1.558, 2.225, -8.412], [-1.558, 6.578, -8.412], [3.077, 3.288, -8.412], [-3.08, 3.288, -8.412], [-0.001, 8.684, -6.982], [-0.001, 4.33, -6.982], [-4.62, 5.434, -6.939], [1.538, 5.433, -6.94], [4.619, 5.432, -6.93], [-1.538, 5.432, -6.93], [3.076, 4.366, -6.889], [-3.081, 4.366, -6.889], [1.534, 6.53, -5.382], [0.0, 3.272, -5.412], [-1.531, 6.532, -5.378], [-3.078, 3.257, -5.385], [-1.532, 2.179, -5.378], [3.079, 3.256, -5.384], [1.533, 2.177, -5.382], [0.002, 7.626, -5.412], [-3.079, 4.354, -3.848], [1.539, 5.442, -3.848], [0.0, 0.0, -3.848], [-1.539, 5.442, -3.848], [0.0, 4.354, -3.848], [-1.539, 1.088, -3.848], [3.079, 4.354, -3.848], [1.539, 1.088, -3.848], [-1.539, 6.531, -2.309], [-3.079, 3.265, -2.309], [1.539, 2.177, -2.309], [0.0, 7.619, -2.309], [1.539, 6.531, -2.309], [0.0, 3.265, -2.309], [-1.539, 2.177, -2.309], [3.079, 3.265, -2.309], [-6.157, 4.354, -0.77], [-1.539, 5.442, -0.77], [3.079, 4.354, -0.77], [1.539, 1.088, -0.77], [-3.079, 4.354, -0.77], [1.539, 5.442, -0.77], [0.0, 4.354, -0.77], [-1.539, 1.088, -0.77], [1.539, 2.177, 0.77], [0.0, 7.619, 0.77], [-1.539, 2.177, 0.77], [3.079, 3.265, 0.77], [-1.539, 6.531, 0.77], [-3.079, 3.265, 0.77], [1.539, 6.531, 0.77], [0.0, 3.265, 0.77], [3.079, 4.354, 2.309], [1.539, 1.088, 2.309], [0.0, 4.354, 2.309], [-1.539, 1.088, 2.309], [-6.157, 4.354, 2.309], [-1.539, 5.442, 2.309], [-3.079, 4.354, 2.309], [1.539, 5.442, 2.309], [-1.539, 2.177, 3.848], [3.079, 3.265, 3.848], [1.539, 6.531, 3.848], [0.0, 3.265, 3.848], [1.539, 2.177, 3.848], [0.0, 7.619, 3.848], [-1.539, 6.531, 3.848], [-3.079, 3.265, 3.848], [0.008, 4.355, 5.378], [-1.539, 1.079, 5.384], [-3.086, 4.354, 5.381], [1.541, 5.448, 5.413], [3.073, 4.353, 5.382], [-4.618, 5.448, 5.413], [0.007, 0.001, 5.378], [-1.54, 5.432, 5.383], [-1.542, 6.542, 6.886], [-1.542, 2.188, 6.887], [0.0, 3.255, 6.93], [0.0, 7.608, 6.93], [3.075, 3.255, 6.938], [-3.081, 3.256, 6.937], [1.537, 2.152, 6.984], [1.538, 6.506, 6.984], [-1.541, 5.464, 8.407], [-1.541, 1.11, 8.408], [-0.02, 0.046, 8.412], [-0.02, 4.4, 8.412], [3.091, 4.397, 8.432], [-3.066, 4.397, 8.432], [1.534, 5.401, 8.586], [-4.623, 5.401, 8.586], [-1.45, 6.869, 10.172], [-1.45, 2.516, 10.172], [1.604, 7.049, 10.516], [1.604, 2.695, 10.516], [-4.316, 4.919, 12.668], [1.841, 4.919, 12.668], [4.927, 4.991, 12.771], [-1.23, 4.991, 12.771], [1.824, 2.764, 14.861], [1.824, 7.118, 14.861], [-1.256, 7.13, 14.88], [-1.256, 2.777, 14.88], [-1.26, 4.944, 17.084], [4.897, 4.944, 17.084], [1.818, 4.948, 17.07], [-4.339, 4.948, 17.07]]}, "structure_relaxed_in_r2scan": {"lattice_angstrom": [[6.157, 4.354, 0.0], [-6.157, 4.354, 0.0], [-1.663, 0.1, 31.825]], "species": ["Y", "Y", "Sb", "Sb", "Y", "Y", "Sb", "Sb", "C", "C", "Si", "Si", "Si", "Si", "C", "C", "Si", "Si", "C", "C", "C", "C", "Si", "Si", "Si", "C", "Si", "C", "Si", "C", "Si", "C", "Si", "C", "Si", "C", "Si", "C", "Si", "C", "Si", "C", "Si", "C", "Si", "C", "Si", "C", "Si", "C", "Si", "C", "Si", "C", "Si", "C", "Si", "C", "Si", "C", "Si", "C", "Si", "C", "Si", "C", "Si", "C", "Si", "C", "Si", "C", "Si", "C", "Si", "C", "Si", "C", "Si", "C", "Si", "C", "Si", "C", "Si", "C", "Si", "C", "Si", "Si", "C", "C", "C", "C", "Si", "Si", "C", "C", "Si", "Si", "Si", "Si", "C", "C", "Sb", "Sb", "Y", "Y", "Sb", "Sb", "Y", "Y", "Y", "Y", "Sb", "Sb", "Y", "Y", "Sb", "Sb"], "cartesian_positions_angstrom": [[-2.583, 2.402, -12.636], [3.574, 2.402, -12.636], [0.495, 2.334, -12.66], [0.495, 6.687, -12.66], [0.578, 0.071, -10.485], [0.578, 4.424, -10.485], [3.655, 4.562, -10.225], [-2.502, 4.562, -10.225], [-0.02, 7.606, -8.462], [-0.02, 3.252, -8.462], [1.507, 2.162, -8.533], [1.507, 6.516, -8.533], [-1.538, 2.225, -8.393], [-1.538, 6.579, -8.393], [3.083, 3.27, -8.47], [-3.074, 3.27, -8.47], [-0.003, 8.696, -6.95], [-0.003, 4.342, -6.95], [-4.617, 5.438, -6.936], [1.54, 5.439, -6.935], [4.609, 5.436, -6.916], [-1.548, 5.436, -6.916], [3.065, 4.366, -6.923], [-3.092, 4.366, -6.922], [1.531, 6.53, -5.395], [-0.002, 3.27, -5.386], [-1.538, 6.537, -5.381], [-3.083, 3.261, -5.392], [-1.538, 2.184, -5.381], [3.074, 3.262, -5.393], [1.532, 2.176, -5.395], [-0.002, 7.624, -5.386], [-3.079, 4.354, -3.848], [1.539, 5.442, -3.848], [0.0, 0.0, -3.848], [-1.539, 5.442, -3.848], [0.0, 4.354, -3.848], [-1.539, 1.088, -3.848], [3.079, 4.354, -3.848], [1.539, 1.088, -3.848], [-1.539, 6.531, -2.309], [-3.079, 3.265, -2.309], [1.539, 2.177, -2.309], [0.0, 7.619, -2.309], [1.539, 6.531, -2.309], [0.0, 3.265, -2.309], [-1.539, 2.177, -2.309], [3.079, 3.265, -2.309], [-6.157, 4.354, -0.77], [-1.539, 5.442, -0.77], [3.079, 4.354, -0.77], [1.539, 1.088, -0.77], [-3.079, 4.354, -0.77], [1.539, 5.442, -0.77], [0.0, 4.354, -0.77], [-1.539, 1.088, -0.77], [1.539, 2.177, 0.77], [0.0, 7.619, 0.77], [-1.539, 2.177, 0.77], [3.079, 3.265, 0.77], [-1.539, 6.531, 0.77], [-3.079, 3.265, 0.77], [1.539, 6.531, 0.77], [0.0, 3.265, 0.77], [3.079, 4.354, 2.309], [1.539, 1.088, 2.309], [0.0, 4.354, 2.309], [-1.539, 1.088, 2.309], [-6.157, 4.354, 2.309], [-1.539, 5.442, 2.309], [-3.079, 4.354, 2.309], [1.539, 5.442, 2.309], [-1.539, 2.177, 3.848], [3.079, 3.265, 3.848], [1.539, 6.531, 3.848], [0.0, 3.265, 3.848], [1.539, 2.177, 3.848], [0.0, 7.619, 3.848], [-1.539, 6.531, 3.848], [-3.079, 3.265, 3.848], [-0.003, 4.364, 5.381], [-1.549, 1.089, 5.394], [-3.091, 4.357, 5.394], [1.532, 5.452, 5.388], [3.065, 4.357, 5.394], [-4.625, 5.451, 5.388], [-0.003, 0.011, 5.381], [-1.549, 5.443, 5.394], [-1.563, 6.552, 6.923], [-1.563, 2.199, 6.923], [-0.019, 3.268, 6.918], [-0.019, 7.622, 6.917], [3.068, 3.271, 6.936], [-3.088, 3.271, 6.936], [1.526, 2.174, 6.95], [1.526, 6.528, 6.95], [-1.551, 5.46, 8.47], [-1.551, 1.106, 8.47], [-0.014, 0.06, 8.396], [-0.014, 4.414, 8.396], [3.031, 4.358, 8.531], [-3.126, 4.358, 8.531], [1.504, 5.444, 8.467], [-4.654, 5.444, 8.467], [-1.004, 6.76, 10.225], [-1.004, 2.406, 10.225], [2.074, 6.655, 10.484], [2.074, 2.301, 10.484], [-4.223, 4.582, 12.659], [1.934, 4.582, 12.659], [5.01, 4.661, 12.645], [-1.147, 4.661, 12.645], [1.915, 2.446, 14.834], [1.915, 6.8, 14.834], [-1.161, 6.807, 14.782], [-1.161, 2.454, 14.782], [-1.176, 4.633, 16.997], [4.981, 4.633, 16.997], [1.905, 4.638, 17.049], [-4.252, 4.638, 17.049]]}}], "run_times": ["structure search with the learned potential PET-MAD, 2 runs (120 to 130 atoms): 474 to 744 s each on 16 vCPUs (AMD EPYC, Intel Xeon).", "r²SCAN relaxation in our DFT code (120 atoms): 209 s on 16 vCPUs (Intel Xeon).", "r²SCAN single point in our DFT code (120 atoms): 121 s on 16 vCPUs (AMD EPYC)."]}